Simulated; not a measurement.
{"formula": "Mo2CrB2", "space_group": "Immm", "property": "electric field gradients and quadrupole couplings", "method": {"name": "r²SCAN", "program": "dft", "known_error": "In our tests on 74 crystals, none a known magnet or with a U, 83 quadrupole couplings lay typically 10% from the measured ones, but small ones can be far off, and in four salts with nearly degenerate d orbitals Fe's Mössbauer splittings were mostly 1.6 to 3 times too large."}, "notes": ["The gradients are for atoms at rest. Vzz is the tensor's principal value of largest size. A coupling is the size of eQVzz/h, for the isotope's tabulated quadrupole moment Q (Stone, IAEA, INDC(NDS)-0833, 2021).", "The gradients are those of the magnetic state, whose order, uneven filling of the orbitals or slight distortion can give a site a gradient or an asymmetry that the structure's symmetry forbids. Where it makes a site's atoms differ, the largest is given. An NQR line leaves out the hyperfine field of that order, which would split it.", "The remaining notes are on the crystal's structure and ground state.", "r²SCAN puts the magnetic metals Cr, Fe and Co too low in energy beside many of their compounds, so one that has been made can seem unstable, most of all where that element is among its competing phases."], "caution": "Some of these results are doubtful; see the notes after them.", "structure": {"cell": {"a": 3.07, "b": 4.754, "c": 7.209}, "sites": [["Mo", "4i", 0, 0, 0.2936], ["Cr", "2b", 0, 0.5, 0.5], ["B", "4g", 0, 0.3091, 0]], "relaxed_in": "r²SCAN", "starting_structure": "a calculated one from the Alexandria database"}, "values": {"sites": {"Mo": {"Vzz_1e21_V_per_m2": -2.77, "asymmetry": 0.11, "isotope": "95Mo", "quadrupole_coupling_size_MHz": 1.47, "highest_NQR_line_MHz": 0.441}, "Cr": {"Vzz_1e21_V_per_m2": 2.74, "asymmetry": 0.58, "isotope": "53Cr", "quadrupole_coupling_size_MHz": 9.92, "highest_NQR_line_MHz": 5.24}, "B": {"Vzz_1e21_V_per_m2": -0.23, "asymmetry": 0.33, "Vzz_axis": "along a", "isotope": "11B", "quadrupole_coupling_size_MHz": 0.229, "highest_NQR_line_MHz": 0.117}}}, "ground_state": {"method": "r²SCAN", "program": "dft", "energy_above_hull_meV_per_atom": 50, "magnetic_order": "ferromagnetic", "kind_of_order_is_decided_in_this_method": false}, "notes_on_the_results": {"notes": ["By Löwdin's projections, B's p orbital along the axis of Vzz holds 0.89 electrons, and the two across it 0.88 each on average. These counts move charge from anions to cations, so they compare only between sites with like neighbours, and to about 0.03 electron. In our tests an imbalance of under 0.2 electron followed the gradient poorly.", "At Mo and Cr, a coarser mesh of k-points may change the gradient by up to a quarter, or by 0.04 × 10²¹ V/m² where it is small.", "The remaining notes are on the crystal's structure and ground state.", "The crystal lies 50 meV per atom above another structure of this formula, one from the Materials Project in space group P4/mbm.", "The magnetic order is undecided, since the lowest states are too close to rank with confidence. DFT often gives a metal weak moments that the real one lacks, so this one's may not be real."]}, "run_times": {"this_property": ["r²SCAN single point with electric field gradients, 2 runs (5 atoms, spin-polarised): 39 s (3,600 k-points) and 60 s (8,232 k-points) on 16 vCPUs (AMD EPYC).", "r²SCAN single point (5 atoms, 1,728 k-points, spin-polarised): 1.7 min on 4 vCPUs (Intel Xeon).", "Together these used 33 vCPU-minutes."]}}